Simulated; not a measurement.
{"series": "Ions by the loss of H from AlHₙ(PH3), in the gas", "what_changes": "the number of H ligands, n", "about": "These values are gathered from the members' own records, and the series may have further members that aren't given here. A pair of members is compared in the methods that have both. The methods disagree on it if two put it in opposite orders, each by more than any stated margin, and it's otherwise too close to tell if one is within that margin. Signs are counted likewise. A percentage is null where the mean size is within the margin. Agreement between methods doesn't show that they're right.", "quantities": [{"quantity": "the threshold at 0 K of dissociative attachment, with the electron on what is lost, in eV"}, {"quantity": "the threshold at 0 K of dissociative ionisation, in eV", "methods_and_checks": ["A threshold is the least energy that an electron has to bring for the parts at rest, with no barrier or resonance calculated, and a negative one means that the step gives out energy. Single points in PySCF, in a triple-zeta basis with diffuse functions (quadruple zeta for CCSD(T)), on ωB97X-D3(BJ) structures, with a shared spin–orbit shift and, unless the value is vertical, zero-point energy. A member may never have been made. Each ion has the lowest form that any start reached. Other isomers weren't searched for, and may lie lower. The check that follows covers only the members that are marked as within it. On 16 measured thresholds of dissociative ionisation (of halomethanes, three hydrides and three carbonyls), ωB97M-V is off by a mean of 0.25 eV (2.1%), which passes the limit of 3% that was set beforehand, as do its trends."], "members": [{"member": "e⁻ + AlH(PH3) → Al(PH3)⁺ + H + 2 e⁻", "ωB97M-V": 8.24, "PBE0-D3(BJ)": 8.34, "r²SCAN-D4": 8.48, "B2GP-PLYP-D3(BJ)": 8.21, "CCSD(T)": 8.41}, {"member": "e⁻ + AlH2(PH3) → AlH(PH3)⁺ + H + 2 e⁻", "ωB97M-V": 9.26, "PBE0-D3(BJ)": 9.27, "r²SCAN-D4": 9.39, "B2GP-PLYP-D3(BJ)": 9.18, "CCSD(T)": 9.36}, {"member": "e⁻ + AlH3(PH3) → AlH2(PH3)⁺ + H + 2 e⁻", "ωB97M-V": 9.46, "PBE0-D3(BJ)": 9.38, "r²SCAN-D4": 9.48, "B2GP-PLYP-D3(BJ)": 9.33, "CCSD(T)": 9.47}], "agreement": {"margin": 0.05, "all methods": {"on_each_member's_sign": {"agree": 3, "disagree": 0}, "on_each_pair's_order": {"agree": 3, "disagree": 0}}, "PBE0-D3(BJ) against ωB97M-V": {"on_each_member's_sign": {"agree": 3, "disagree": 0}, "on_each_pair's_order": {"agree": 3, "disagree": 0}, "mean_difference": 0.01, "mean_absolute_difference_as_percent_of_the_mean_size": 0.7, "mean_absolute_difference_in_changes_between_members_as_percent_of_their_mean_size": 14.8}, "r²SCAN-D4 against ωB97M-V": {"on_each_member's_sign": {"agree": 3, "disagree": 0}, "on_each_pair's_order": {"agree": 3, "disagree": 0}, "mean_difference": 0.13, "mean_absolute_difference_as_percent_of_the_mean_size": 1.4, "mean_absolute_difference_in_changes_between_members_as_percent_of_their_mean_size": 18.0}, "B2GP-PLYP-D3(BJ) against ωB97M-V": {"on_each_member's_sign": {"agree": 3, "disagree": 0}, "on_each_pair's_order": {"agree": 3, "disagree": 0}, "mean_difference": -0.08, "mean_absolute_difference_as_percent_of_the_mean_size": 0.9, "mean_absolute_difference_in_changes_between_members_as_percent_of_their_mean_size": 8.2}, "CCSD(T) against ωB97M-V": {"on_each_member's_sign": {"agree": 3, "disagree": 0}, "on_each_pair's_order": {"agree": 3, "disagree": 0}, "mean_difference": 0.0933, "mean_absolute_difference_as_percent_of_the_mean_size": 1.0, "mean_absolute_difference_in_changes_between_members_as_percent_of_their_mean_size": 13.1}}}, {"quantity": "the threshold at 0 K of dissociative attachment, with the electron on what remains, in eV"}]}